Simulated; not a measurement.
{"formula": "K2MnI4", "space_group": "P2_1/m", "property": "orbital make-up of the electronic states", "method": {"name": "r²SCAN+U+rVV10 (U = 1.7 eV on Mn), with Löwdin's projections of the states", "program": "our DFT code", "known_error": "In our tests on eleven compounds of Cr to Ni, VASP's U, which acts on other orbitals than our DFT code's, gave the d states 1 to 9 points more of the valence edge, in one made the lowest empty state another band's, and moved the d states' centre up by up to 0.4 eV and the anion's p down by up to 0.6 in the five where those were compared, while another choice of orbitals often changes a share by 10 to 60% of itself."}, "notes": ["Our DFT code projects the states on free atoms' orbitals, made orthogonal by Löwdin's method, and our own script averages over energy, so counts and shares are approximate.", "A shell's centre is the mean energy of the middle 80% of its filled states, over all its element's atoms, and its marks are the means around their 10% and 90% points. Its count includes its share of the bonds, so a formally empty shell has one too.", "Energies are from the valence-band top, and states are counted down to −12 eV, or −17 for K 3p and I 5p. A shell may have gaps between its marks, so its centre is a mean and needn't be a level. Weight in a distant band can pull a mark far out, and the centre too.", "The U lowers the filled states of the shell that it acts on and raises the empty ones, so these figures depend on its size.", "The shares of the highest filled and the lowest empty state are means over any states that are degenerate with them. Those within 0.3 eV can differ, since a flatter band nearby can outweigh that state.", "The rest of the states lies in shells that aren't named, such as most elements' outer s, or in no orbital, as between the atoms. Most metals' empty p shells aren't projected on, so their neighbours' counts and shares take in part of that weight.", "These states are calculated without spin–orbit coupling, which would split I 5p.", "The remaining notes are on the crystal's structure and ground state.", "In our tests on five chlorides and bromides, the gap in r²SCAN with a U was up to 1.5 eV too narrow.", "With spin–orbit coupling a gap in r²SCAN+U+rVV10 is usually too narrow, so it needn't be nearer the real one than the gap without.", "r²SCAN+U+rVV10 can choose the wrong magnetic order, or give one to a crystal that really has none."], "caution": "The crystal's structure or ground state is in some doubt; see the notes after the results.", "values": {"filled_shells": {"K 3p": {"electrons_per_atom": 6.0, "centre_eV": -12.96, "lower_mark_eV": -13.1, "upper_mark_eV": -12.9}, "Mn 3d": {"electrons_per_atom": 5.3, "centre_eV": -3.48, "lower_mark_eV": -3.8, "upper_mark_eV": -1.2}, "I 5p": {"electrons_per_atom": 5.6, "centre_eV": -1.28, "lower_mark_eV": -2.6, "upper_mark_eV": -0.5}}, "shares_within_0.3_eV_of_the_valence_band_top_percent": {"I 5p": 89, "Mn 3d": 9, "the rest": 2}, "shares_within_0.3_eV_of_the_conduction_band_bottom_percent": {"Mn 3d": 83, "I 5p": 5, "the rest": 12}, "shares_of_the_highest_filled_state_percent": {"I 5p": 90, "Mn 3d": 9, "the rest": 1}, "shares_of_the_lowest_empty_state_percent": {"Mn 3d": 78, "I 5p": 5, "the rest": 17}}, "structure": {"cell": {"a": 7.898, "b": 8.085, "c": 9.44, "beta": 107.64}, "sites": [["K", "2e", 0.2255, 0.25, 0.0569], ["K", "2e", 0.2449, 0.25, 0.561], ["Mn", "2e", 0.7701, 0.25, 0.1947], ["I", "2e", 0.579, 0.25, 0.388], ["I", "2e", 0.5803, 0.25, 0.9036], ["I", "4f", 0.0045, 0.5059, 0.2552]], "relaxed_in": "r²SCAN+U+rVV10 (U = 1.7 eV on Mn)", "starting_structure": "a calculated one from the Materials Project"}, "ground_state": {"method": "r²SCAN+U+rVV10", "program": "our DFT code", "energy_above_hull_meV_per_atom": 17, "magnetic_order": "antiferromagnetic"}, "notes_on_the_results": {"notes": ["The highest energy at which K 3p holds most of the states is −12.82 eV, and the next band begins 0.90 eV above that.", "The remaining notes are on the crystal's structure and ground state.", "The ground state's band edges weren't searched for again with spin–orbit coupling, so its gap with that may be too wide."]}, "run_times": {"this_property": ["Our DFT code, r²SCAN+U+rVV10 single point with density of states (28 atoms, 3×3×3 k-mesh, 175-point k-mesh for the density of states, spin-polarised): 4.0 min on 16 vCPUs (AMD EPYC)."]}}